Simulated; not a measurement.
{"formula": "BaOs2O8", "space_group": "C2/m", "property": "refractive index and optical absorption", "method": {"name": "r²SCAN+rVV10 by independent particles, moved to HSE06's gap, without excitons, local fields, phonons or spin–orbit coupling", "program": "dft", "known_error": "We have no test on magnets, and in our tests on 54 other crystals with direct gaps over 1.2 eV, it missed the refractive index measured below the gap by 3% on average."}, "notes": ["Spin–orbit coupling, which is left out, may change the gap and this spectrum.", "The onsets share the error of HSE06's gap. We have no test on such magnets, and in our tests on 44 magnetic insulators of 3d metals HSE06 missed the measured gap by 0.7 eV on average.", "The remaining notes are on the crystal's structure and ground state.", "r²SCAN+rVV10 can choose the wrong magnetic order, or give one to a crystal that really has none."], "caution": "Some of these results are doubtful; see the notes after them.", "structure": {"cell": {"a": 13.538, "b": 5.701, "c": 4.635, "beta": 108.01}, "sites": [["Ba", "2a", 0, 0, 0], ["Os", "4i", 0.3479, 0, 0.4338], ["O", "4i", 0.2154, 0, 0.2447], ["O", "4i", 0.391, 0, 0.8296], ["O", "8j", 0.1044, 0.2335, 0.6477]], "relaxed_in": "r²SCAN+rVV10", "starting_structure": "a calculated one, made by putting other elements into a structure from the Materials Project or the Crystallography Open Database and relaxing it with the learned potential PET-OMat"}, "values": {"refractive_index_at_long_wavelengths": 2.17, "electronic_permittivity": 4.73, "refractive_index_at_589_nm": 2.22, "refractive_index_at_589_nm_by_polarisation": {"at 30° from a": 2.15, "along b": 2.19, "at 48° from c": 2.32}, "birefringence_at_long_wavelengths": 0.183, "birefringence_at_589_nm": 0.164, "abbe_number": null, "onset_of_direct_absorption_at_1_per_μm_eV": 1.72, "onset_above_band_gap_eV": 0.15, "onset_of_direct_absorption_at_10_per_μm_eV": 2.4, "direct_absorption_at_589_nm_per_μm": 3.5, "efficiency_of_an_ideal_solar_cell_0.5_μm_thick_by_direct_absorption_percent": 21.9}, "ground_state": {"method": "r²SCAN+rVV10", "program": "dft", "energy_above_hull_meV_per_atom": 56, "magnetic_order": "antiferromagnetic"}, "notes_on_the_results": {"notes": ["Every transition is moved up by 1.23 eV, which makes the least direct gap 1.72 eV, as in HSE06. The band gap in HSE06 is 1.57 eV, and without phonons nothing is absorbed between the two.", "The transition across r²SCAN+rVV10's least direct gap is forbidden or nearly so: its Kane energy 2|p|²/m is under 0.01 eV. No transition at that point up to 3.0 eV higher has a mean Kane energy of 1 eV.", "Some polarisation reaches 1 per μm at 1.72 eV, and at 1.91 eV all of them do, a spread of 0.19 eV. The first polarisation lies at 51° from c and the last at 30° from a, 87° apart.", "Up to 9 eV, the mean ε₂, smoothed by 0.1 eV, has 5 peaks, of which the lowest in energy and the most prominent are 1.1 at 1.9 eV, 2.7 at 2.5 eV, 6.2 at 5.3 eV and 4.4 at 6.9 eV.", "Light of 589 nm lies above the direct gap, so the index there is the real part of a complex one, which we haven't tested and which can change fast with the wavelength. The mean index doesn't rise from 656 nm to 486, where it is 2.31 and 1.69, so it has no Abbe number.", "Sunlight (AM1.5G) offers 26.6 mA/cm² above the band gap of 1.57 eV, of which a film 500 nm thick on a mirror, with no reflection at its front, absorbs 18.9 by direct transitions. With only the radiative loss of a perfect absorber with that gap, a film's efficiency would be 21.9%. That is as uncertain as the absorption near the edge.", "The shift exceeds the gap that it corrects, so the strength of the absorption near the edge is uncertain. Where that absorption is strong, the index is uncertain too, even at long wavelengths. In a magnet one shift for all transitions is crude, and those within an ion's own shell, which colour many such crystals, are missing. If p, d or f levels of Os form a band edge, spin–orbit coupling mixes them, which can brighten a weak or forbidden transition, though not one that parity forbids, and can shrink the spread between polarisations.", "HSE06 can hold up moments and open a false gap in a compound of a 4d or 5d metal that is really a metal, as many ruthenates and molybdates are.", "The remaining notes are on the crystal's structure and ground state.", "The crystal's relaxation began in space group P-3m1 with 11 atoms in the primitive cell, and didn't keep that symmetry.", "In r²SCAN+rVV10, a gap as narrow as this crystal's is often half the real one, or less."]}, "run_times": {"this_property": ["HSE06 single point with band energies (22 atoms, 30 k-points, bands at 5 k-points, spin-polarised): 53 s on 16 vCPUs (Intel Xeon).", "r²SCAN+rVV10 single point with independent-particle optics (22 atoms, 108 k-points, 191 bands, k·p interpolation between the k-points, spin-polarised): 37 s on 16 vCPUs (AMD EPYC).", "r²SCAN+rVV10 single point with independent-particle optics (22 atoms, 108 k-points, 1 k-point for the optics, 56 empty bands, spin-polarised): 17 s on 16 vCPUs (AMD EPYC).", "Together these used 29 vCPU-minutes."]}}